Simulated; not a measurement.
{"formula": "Cs2NaScF6", "space_group": "Fm-3m", "property": "phonon spectrum", "method": {"name": "harmonic phonons by finite displacements in r²SCAN", "program": "The DFT code for the forces and phonopy 4.13 for the interpolation, with our own scripts for the force constants and sums", "known_error": "In our tests of r²SCAN on insulators without moments, the highest optical frequency at Γ, without any longitudinal shift, was typically 1.3% from the measured one (91 crystals) and the entropy at 298 K 1.2% (62), with nine in ten within about 6 and 4%, but one soft polar mode was 30% too low."}, "notes": ["The force constants are from frozen waves at 8 distinct wavevectors, on a superlattice that is at least 24 Å across.", "The LO–TO splitting is from Born charges and ε∞ found by perturbation theory with r²SCAN.", "The optical frequencies at Γ are without the shift of the longitudinal modes.", "The sums over the modes are given whether or not the crystal survives to each temperature, and leave out anharmonicity and thermal expansion.", "An instability between the calculated wavevectors could be missed, as could a weak one to a uniform strain.", "The Debye temperature is that of a Debye spectrum with the same mean frequency, and can lie far from the usual one, which rests on the sound waves.", "The dispersion's lines are in the reciprocal axes of the conventional cell, and run from Γ up to the wave that doubles the primitive cell. At ζ = 0 the longitudinal modes have their shift for that direction.", "The remaining notes are on the crystal's structure and ground state.", "The gap of a halide in r²SCAN is typically 25 to 35% too narrow, by our tests."], "values": {"has_imaginary_modes": false, "highest_frequency_cm-1": 514, "optical_frequencies_at_gamma_cm-1": [79, 79, 79, 111, 111, 111, 116, 116, 116, 164, 164, 164, 175, 175, 175, 233, 233, 233, 245, 245, 245, 355, 355, 437, 437, 437, 481], "highest_longitudinal_frequency_at_gamma_cm-1": 514, "frequencies_at_zone_boundary_cm-1": {"L": [53, 53, 68, 68, 75, 79, 117, 117, 124, 128, 128, 138, 159, 173, 175, 175, 177, 177, 228, 228, 241, 241, 272, 273, 367, 367, 425, 425, 476, 509], "X": [66, 66, 67, 67, 68, 94, 108, 108, 121, 135, 140, 140, 156, 157, 157, 174, 184, 184, 222, 222, 249, 249, 264, 282, 355, 402, 438, 438, 470, 474]}, "dispersion_cm-1": {"(ζ, 0, 0)": {"ζ = 0": [0, 0, 0, 79, 79, 79, 111, 111, 116, 116, 116, 123, 164, 164, 164, 175, 175, 210, 233, 233, 233, 245, 245, 271, 355, 355, 437, 437, 481, 514], "ζ = 1/2": [43, 43, 64, 74, 75, 75, 110, 110, 118, 126, 126, 136, 165, 165, 169, 177, 177, 182, 228, 228, 247, 247, 248, 277, 355, 372, 438, 438, 477, 499], "ζ = 1": [66, 66, 67, 67, 68, 94, 108, 108, 121, 135, 140, 140, 156, 157, 157, 174, 184, 184, 222, 222, 249, 249, 264, 282, 355, 402, 438, 438, 470, 474]}, "(ζ, ζ, 0)": {"ζ = 0": [0, 0, 0, 79, 79, 79, 111, 111, 116, 116, 116, 123, 164, 164, 164, 175, 175, 210, 233, 233, 233, 245, 245, 271, 355, 355, 437, 437, 481, 514], "ζ = 1/2": [47, 56, 69, 73, 74, 80, 115, 116, 126, 127, 129, 130, 159, 170, 170, 171, 179, 184, 228, 235, 235, 241, 265, 277, 367, 367, 425, 445, 476, 495], "ζ = 1": [66, 66, 67, 67, 68, 94, 108, 108, 121, 135, 140, 140, 156, 157, 157, 174, 184, 184, 222, 222, 249, 249, 264, 282, 355, 402, 438, 438, 470, 474]}, "(ζ, ζ, ζ)": {"ζ = 0": [0, 0, 0, 79, 79, 79, 111, 111, 116, 116, 116, 123, 164, 164, 164, 175, 175, 210, 233, 233, 233, 245, 245, 271, 355, 355, 437, 437, 481, 514], "ζ = 1/4": [33, 33, 61, 76, 76, 76, 114, 114, 120, 122, 122, 123, 162, 170, 170, 175, 175, 196, 230, 230, 243, 243, 250, 276, 360, 360, 431, 431, 478, 511], "ζ = 1/2": [53, 53, 68, 68, 75, 79, 117, 117, 124, 128, 128, 138, 159, 173, 175, 175, 177, 177, 228, 228, 241, 241, 272, 273, 367, 367, 425, 425, 476, 509]}}, "density_of_states": {"bin_width_cm-1": 40, "percent_of_modes": [1, 17, 8, 16, 17, 9, 11, 0, 2, 5, 5, 6, 3]}, "mean_frequency_cm-1": 208, "mean_frequency_by_element_cm-1": {"Cs": 75, "Na": 171, "Sc": 306, "F": 242}, "debye_temperature_of_the_mean_frequency_K": 398, "widest_gap_cm-1": 73, "branch_groups": [{"branches": 6, "range_cm-1": [0, 94], "kinetic_energy_percent": {"Cs": 89}}, {"branches": 6, "range_cm-1": [108, 141], "kinetic_energy_percent": {"F": 74, "Sc": 12}}, {"branches": 6, "range_cm-1": [156, 210], "kinetic_energy_percent": {"F": 57, "Na": 40}}, {"branches": 6, "range_cm-1": [222, 282], "kinetic_energy_percent": {"F": 88}}, {"branches": 2, "range_cm-1": [355, 402], "kinetic_energy_percent": {"F": 98}}, {"branches": 4, "range_cm-1": [425, 514], "kinetic_energy_percent": {"F": 63, "Sc": 36}}], "zero_point_energy_meV_per_atom": 38.6, "vibrational_free_energy_meV_per_atom": {"50 K": 38, "100 K": 34, "200 K": 17, "298 K": -11, "600 K": -137, "1000 K": -362}, "vibrational_entropy_J_per_K_mol_atoms": {"50 K": 3.5, "100 K": 10.6, "200 K": 22.6, "298 K": 31.2, "600 K": 47.6, "1000 K": 60.1}, "isochoric_heat_capacity_J_per_K_mol_atoms": {"50 K": 6.7, "100 K": 13.9, "200 K": 20.2, "298 K": 22.5, "600 K": 24.3, "1000 K": 24.7}, "isochoric_specific_heat_at_298_K_J_per_g_K": 0.502, "mean_on_site_force_constant_N_per_m": {"Cs": 50, "Na": 41, "Sc": 311, "F": 81}, "rms_displacement_along_one_axis_at_298_K_Å": {"Cs": 0.116, "Na": 0.124, "Sc": 0.093, "F": 0.126}, "rms_displacement_along_one_axis_at_0_K_Å": {"Cs": 0.043, "Na": 0.068, "Sc": 0.044, "F": 0.069}}, "structure": {"cell": {"a": 8.823}, "sites": [["Cs", "8c", 0.25, 0.25, 0.25], ["Na", "4a", 0, 0, 0], ["Sc", "4b", 0.5, 0.5, 0.5], ["F", "24e", 0.2697, 0, 0]], "relaxed_in": "r²SCAN", "starting_structure": "a calculated one from the Materials Project"}, "ground_state": {"method": "r²SCAN", "program": "dft", "energy_above_hull_meV_per_atom": 0, "magnetic_order": "none"}, "notes_on_the_results": {"notes": ["The zone's boundary is listed only where a wave doubles the cell. The softest mode there has 75% of its kinetic energy on Cs and 17% on F, and moves the atoms mostly across the wavevector. Cs moves furthest."]}, "run_times": {"this_property": ["r²SCAN single point, 13 runs: from 7 s (10 atoms, 4×4×4 k-mesh) to 32 s (20 atoms, 32 k-points) on 4 vCPUs (AMD EPYC), summing to 5.2 min.", "r²SCAN single point, 25 runs (40 atoms, 16 k-points): 15 to 29 s each on 16 vCPUs (AMD EPYC), summing to 9.0 min.", "r²SCAN DFPT permittivity and Born charges with their ground state (10 atoms, 4×4×4 k-mesh, further k-points of its own for the field's response): 14 s on 4 vCPUs (AMD EPYC).", "phonopy, phonon spectrum and thermal properties from given force constants (10 atoms): 3 s on 4 vCPUs (AMD EPYC).", "phonopy, phonon density of states from given force constants (10 atoms): 4 s on 4 vCPUs (AMD EPYC).", "phonopy, phonon dispersion from given force constants (10 atoms): 2 s on 4 vCPUs (AMD EPYC).", "Together these used 2.8 vCPU-hours."]}}